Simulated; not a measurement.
{"formula": "Ba2VO(PO4)2", "space_group": "C2/c", "property": "core-level shift in X-ray photoemission", "of": {"line": "P 2p", "reference": "CoP, in space group 62"}, "method": {"name": "r²SCAN without a U or spin–orbit coupling, with a core electron taken out of one atom in a supercell of 84 atoms, and the valence electrons relaxed (ΔSCF). Our own script subtracts the reference crystal's result", "program": "VASP 6.6.1, with our DFT code and pydefect 0.10.1 for a charged supercell's images", "known_error": "Our only tests on magnets were ten lines of Fe, Co, Ni, NiO, Co₃Sn₂S₂, CuBi₂O₄ and VN (to which r²SCAN gives moments), of which divalent Cu's lay 1.5 eV below the measured one, and the others from 0.7 below to 0.4 above, while in ionic oxides without moments most lines were about 1 eV too high."}, "notes": ["The spins were started in the crystal's ferromagnetic order, but without its U. The reference, CoP, is calculated with no moments allowed, so any shift includes what the moments themselves do.", "The hole leaves the supercell charged. The screening part includes a correction of +0.60 eV for its periodic images, with the electrons' permittivity of 3.0 to 3.2 that our DFT code gives in PBEsol+U.", "Where P is bonded to oxygen or fluorine, as here, its line is less sure than usual. In our tests on oxides, a second code's shifts differed from VASP's by 0.3 to 0.5 eV.", "Counted from the valence band's top, as the known error's measurements of such crystals are too, a shift tells as much of that top as of the atom's charge. Counted from the Fermi level, as most spectra are, the line would lie higher by up to that top's real distance from the conduction band. The top is r²SCAN's, whose error differs between kinds of state, so a small shift between two crystals with unlike tops may be the functional's.", "A positive shift is a higher binding energy than the reference's. The initial-state part is from the level's depth in the ground state, and the screening part is positive where the hole is screened less well than in the reference. Satellites, vibrations and surfaces are left out.", "The level's depth is from the crystal's own cell, and the screening part from two runs of the supercell with the same settings, with the hole and without. There the hole's atom is a species of its own, and the others may have softer PAW files.", "The reference was calculated at its measured structure.", "The remaining notes are on the crystal's structure and ground state.", "A measured crystal that otherwise matches it is reported with a distortion to a lower symmetry, which the calculated one lacks.", "r²SCAN+U can choose the wrong magnetic order, or give one to a crystal that really has none.", "A U can give moments to a compound with one d electron that really has none, as it does the metal SrVO₃, and VO₂, whose ions really pair."], "caution": "The crystal's structure or ground state is in some doubt; see the notes after the results.", "values": {"binding_energy_from_the_valence_band_top_eV": 132.37, "binding_energy_shift_eV": 2.87, "initial_state_part_eV": 0.23, "screening_part_eV": 2.64, "counted_from": "the valence band's top", "reference_counted_from": "the Fermi level"}, "structure": {"cell": {"a": 17.633, "b": 5.483, "c": 9.453, "beta": 110.28}, "sites": [["Ba", "8f", 0.1628, 0.0183, 0.3271], ["V", "4e", 0, 0.5655, 0.25], ["P", "8f", 0.1306, 0.4687, 0.5743], ["O", "4e", 0, 0.8626, 0.25], ["O", "8f", 0.0557, 0.4008, 0.4351], ["O", "8f", 0.1037, 0.4867, 0.7149], ["O", "8f", 0.1693, 0.2901, 0.0581], ["O", "8f", 0.1909, 0.2571, 0.6016]], "relaxed_in": "r²SCAN+U (U = 1 eV on V)", "starting_structure": "a measured one from the Crystallography Open Database"}, "ground_state": {"method": "r²SCAN+U", "program": "our DFT code", "energy_above_hull_meV_per_atom": 0, "magnetic_order": "ferromagnetic", "kind_of_order_is_decided_in_this_method": false}, "notes_on_the_results": {"notes": ["The remaining notes are on the crystal's structure and ground state.", "The crystal's relaxation began in space group C2 with 28 atoms in the primitive cell, and ended within 0.03 Å of the higher symmetry of space group C2/c.", "The magnetic order is undecided, since the lowest states are too close to rank with confidence."]}, "run_times": {"this_property": ["Our DFT code, PBEsol+U DFPT permittivity and Born charges with their ground state (28 atoms, 48 k-points, further k-points of its own for the field's response, spin-polarised): 81 s on 16 vCPUs (AMD EPYC).", "pydefect, image-charge correction: 1 s on 4 vCPUs (Intel Xeon).", "Its runs, timed or not, include those on its reference."]}}